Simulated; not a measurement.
{"formula": "TlCoNbSe3", "space_group": "P2_1/m", "property": "electric field gradients and quadrupole couplings", "method": {"name": "r²SCAN", "program": "dft", "known_error": "In our tests on 74 crystals, none a known magnet or with a U, 83 quadrupole couplings lay typically 10% from the measured ones, but small ones can be far off, and in four salts with nearly degenerate d orbitals Fe's Mössbauer splittings were mostly 1.6 to 3 times too large."}, "notes": ["The gradients are for atoms at rest. Vzz is the tensor's principal value of largest size. A coupling is the size of eQVzz/h, for the isotope's tabulated quadrupole moment Q (Stone, IAEA, INDC(NDS)-0833, 2021). A site's number counts its element's sites in the structure's order.", "Spin–orbit coupling is left out, which can move the gradients at and beside Tl. In our tests it moved some heavy elements' by next to nothing, and Bi's in Bi₂Se₃ by over half.", "We haven't compared a gradient at Tl with measurement, so the known error doesn't cover it.", "The gradients are those of the magnetic state, whose order, uneven filling of the orbitals or slight distortion can give a site a gradient or an asymmetry that the structure's symmetry forbids. Where it makes a site's atoms differ, the largest is given. An NQR line leaves out the hyperfine field of that order, which would split it.", "The remaining notes are on the crystal's structure and ground state.", "r²SCAN's large moments can open a gap in a chalcogenide or pnictide of Fe, Co or Ni that is really a metal, as FeSe is, though a real gap may also be over twice as wide.", "r²SCAN can choose the wrong magnetic order, or give one to a crystal that really has none.", "r²SCAN puts the magnetic metals Cr, Fe and Co too low in energy beside many of their compounds, so this crystal's energy above the hull may be too high."], "caution": "Some of these results are doubtful; see the notes after them.", "values": {"sites": {"Tl": {"Vzz_1e21_V_per_m2": 9.97, "asymmetry": 0.8}, "Co": {"Vzz_1e21_V_per_m2": 5.01, "asymmetry": 0.86, "isotope": "59Co", "quadrupole_coupling_size_MHz": 50.9, "highest_NQR_line_MHz": 10.0}, "Nb": {"Vzz_1e21_V_per_m2": -5.72, "asymmetry": 0.3, "Vzz_axis": "at 21° to its shortest bond (to Se)", "isotope": "93Nb", "quadrupole_coupling_size_MHz": 44.3, "highest_NQR_line_MHz": 7.33}, "Se1": {"Vzz_1e21_V_per_m2": 6.63, "asymmetry": 0.08}, "Se2": {"Vzz_1e21_V_per_m2": -7.48, "asymmetry": 0.29}, "Se3": {"Vzz_1e21_V_per_m2": -2.2, "asymmetry": 0.03}}}, "structure": {"cell": {"a": 8.306, "b": 3.645, "c": 9.956, "beta": 112.2}, "sites": [["Tl", "2e", 0.0119, 0.25, 0.211], ["Co", "2e", 0.4756, 0.25, 0.8928], ["Nb", "2e", 0.531, 0.25, 0.3186], ["Se", "2e", 0.2414, 0.25, 0.6642], ["Se", "2e", 0.319, 0.25, 0.0567], ["Se", "2e", 0.669, 0.25, 0.6164]], "relaxed_in": "r²SCAN", "starting_structure": "a calculated one from the Alexandria database"}, "ground_state": {"method": "r²SCAN", "program": "dft", "energy_above_hull_meV_per_atom": 20, "magnetic_order": "antiferromagnetic"}, "notes_on_the_results": {"notes": ["By Löwdin's projections, Nb's d orbitals hold 4.09 electrons, and dxy + dx²−y² − (dxz + dyz)/2 − dz² is −0.25, with z along the axis of Vzz. These counts move charge from anions to cations, so they compare only between sites with like neighbours, and to about 0.03 electron. A positive imbalance makes Vzz more positive, but uneven p orbitals, which aren't counted, often outweigh it.", "Where the asymmetry is near 1, Vzz's sign and axis say little.", "The remaining notes are on the crystal's structure and ground state.", "The ground state's band edges weren't searched for again with spin–orbit coupling, so its gap with that may be too wide."]}, "run_times": {"this_property": ["r²SCAN single point with electric field gradients (24 atoms, 160 k-points, spin-polarised): 3.8 min on 16 vCPUs (Intel Xeon).", "r²SCAN single point (24 atoms, 160 k-points, spin-polarised): 5.1 min on 16 vCPUs (Intel Xeon).", "Together these used 2.4 vCPU-hours."]}}